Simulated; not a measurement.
{"formula": "CsMnBr2Cl", "space_group": "P4/mmm", "property": "relaxed structure and formation energy", "method": {"name": "r²SCAN+U+rVV10 (U = 1.7 eV on Mn)", "program": "dft", "known_error": "On oxides and halides with a U in our tests, it missed measured formation enthalpies by 0.03 eV per atom and volumes by 2% on average. Its competing phases and elements may have used any of our builds. Put on one zero, their energies agreed within 0.13 meV per atom in nine of ten, but about one magnetic run in fifty ended in another state."}, "notes": ["A learned potential took the relaxation's first steps, and DFT finished it. No distortion of lower symmetry was looked for, except any that an order of spins or orbitals brings, so the crystal may be unstable against one.", "The hull is built from a list of measured and predicted phases of these elements, in the same method. Most of those were relaxed by a learned potential and then loosely by DFT, which in a few left the potential's cell as it was.", "The energies of the metals with a U, and of O₂, F₂ and Cl₂, each have a shift that is fitted to measured formation enthalpies.", "The formation energy is relative to bcc Cs, Mn's fitted energy, solid Br₂ and Cl₂'s fitted energy.", "Our list of phases has no other structure of this formula, so none was compared.", "Its gap is called direct or indirect in the zone of the magnetic cell, which is twice as large as the crystal's primitive cell and folds its bands.", "In our tests on five chlorides and bromides, the gap in r²SCAN with a U was up to 1.5 eV too narrow.", "r²SCAN+U+rVV10 can choose the wrong magnetic order, or give one to a crystal that really has none."], "values": {"formation_energy_eV_per_atom": -1.733, "energy_above_hull_meV_per_atom": 23, "band_gap_eV": 3.83, "gap_is_direct": false, "least_direct_gap_eV": 3.87, "density_g_per_cm3": 4.31, "volume_Å3_per_atom": 29.54, "magnetic_order": "antiferromagnetic", "kind_of_order_is_decided_in_this_method": true, "net_moment_μB_per_formula_unit": 0.0, "dimensions_of_bonding": 3, "is_polar": false, "nearest_neighbours_Å": {"Mn–Cl": 2.54, "Mn–Br": 2.7, "Cs–Br": 3.7}, "neighbours": {"Cs": "8 Br at 3.70 Å and 4 Cl at 3.82 Å [CsBr₈Cl₄ cuboctahedron]", "Mn": "2 Cl at 2.54 Å and 4 Br at 2.70 Å [MnCl₂Br₄ octahedron]", "Br": "2 Mn at 2.70 Å (180° apart) and 4 Cs at 3.70 Å", "Cl": "2 Mn at 2.54 Å (180° apart) and 4 Cs at 3.82 Å"}, "lowest_mixture_of_other_formulas": [{"formula": "CsMnBr3", "space_group": "P6_3/mmc", "share_of_atoms": 0.667, "formation_energy_eV_per_atom": -1.643, "structure_is_from": "the Materials Project"}, {"formula": "CsMnCl3", "space_group": "R-3m", "share_of_atoms": 0.333, "formation_energy_eV_per_atom": -1.982, "structure_is_from": "the Materials Project"}], "energy_above_that_mixture_meV_per_atom": 23}, "structure": {"cell": {"a": 5.397, "c": 5.072}, "sites": [["Cs", "1a", 0, 0, 0], ["Mn", "1d", 0.5, 0.5, 0.5], ["Br", "2e", 0, 0.5, 0.5], ["Cl", "1c", 0.5, 0.5, 0]], "relaxed_in": "r²SCAN+U+rVV10 (U = 1.7 eV on Mn)", "before_relaxation": {"source": "a calculated one from the Alexandria database", "space_group": "P4/mmm", "cell": {"a": 5.476, "c": 5.109}, "sites": [["Cs", "1a", 0, 0, 0], ["Mn", "1d", 0.5, 0.5, 0.5], ["Br", "2e", 0, 0.5, 0.5], ["Cl", "1c", 0.5, 0.5, 0]]}}, "notes_on_the_results": {"notes": ["Through its 4 Br and 2 Cl, Mn shares corners with 6 Mn (Mn–Cl/Br–Mn 180°). That count leaves out Cs.", "Occupations of the d shells' natural orbitals, out of 1 for each spin, with U = 1.7 eV on Mn: Mn, majority 1.00 × 3, 0.99 × 2 and minority 0.10 × 2, 0.03 × 3."]}, "run_times": {"relaxation_and_ground_state": ["The learned potential PET-OMat, first guess at the structure, which DFT may not use (5 atoms): 5 s on 4 vCPUs (AMD EPYC).", "r²SCAN+U+rVV10 single point, 13 runs (spin-polarised): from 7 s (5 atoms, 54 k-points, light settings) to 16 s (10 atoms, 5×5×5 k-mesh) on 4 vCPUs (Intel Xeon), summing to 2.5 min.", "r²SCAN+U+rVV10 relaxation (5 atoms, 54 k-points, spin-polarised, 5 steps): 17 s on 4 vCPUs (Intel Xeon).", "r²SCAN+U+rVV10 single point with band energies, 2 runs (10 atoms, 5×5×5 k-mesh, spin-polarised): 7 s (bands at 18 k-points) and 8 s (bands at 38 k-points) on 16 vCPUs (Intel Xeon).", "Together these used 15 vCPU-minutes."]}}